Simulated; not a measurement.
{"formula": "YInTeSe", "space_group": "R3m", "property": "relaxed structure and formation energy", "method": {"name": "r²SCAN+rVV10", "program": "dft", "known_error": "On compounds with a large volume per atom in our tests, it missed measured formation enthalpies by 0.06 eV per atom and volumes by 1.7% on average. Its competing phases and elements may have used one too. Put on one zero, their energies agreed within 0.13 meV per atom in nine of ten, but about one magnetic run in fifty ended in another state."}, "notes": ["A learned potential took the relaxation's first steps, and DFT finished it. No distortion of lower symmetry was looked for, except any that an order of spins or orbitals brings, so the crystal may be unstable against one.", "The values with spin–orbit coupling rest on a further run, with no atom moved. All the others leave it out.", "The hull is built from a list of measured and predicted phases of these elements, in the same method. Most of those were relaxed by a learned potential and then loosely by DFT, which in a few left the potential's cell as it was.", "In our tests the cohesive energies of 22 transition metals missed by 0.4 eV per atom on average, and a compound carries its elements' errors in proportion.", "The formation energy is relative to hcp Y (ferromagnetic in r²SCAN+rVV10, unlike the real metal; the moments lower that metal by about 40 meV per Y atom), fcc In, trigonal Te and trigonal Se.", "Our list of phases has no other structure of this formula, so none was compared.", "Without spin–orbit coupling, a narrow gap in r²SCAN+rVV10 of a compound of Sb, Te, Hg or Tl can be too wide as well as too narrow."], "caution": "Some of these results are doubtful; see the notes after them.", "structure": {"cell": {"a": 4.239, "c": 23.971}, "sites": [["Y", "3a", 0, 0, 0], ["In", "3a", 0, 0, 0.1639], ["Te", "3a", 0, 0, 0.5862], ["Se", "3a", 0, 0, 0.3932]], "relaxed_in": "r²SCAN+rVV10", "before_relaxation": {"source": "a calculated one from the Alexandria database", "space_group": "R3m", "cell": {"a": 4.28, "c": 24.219}, "sites": [["Y", "3a", 0, 0, 0], ["In", "3a", 0, 0, 0.1638], ["Te", "3a", 0, 0, 0.5871], ["Se", "3a", 0, 0, 0.3932]]}}, "values": {"formation_energy_eV_per_atom": -1.296, "energy_above_hull_meV_per_atom": 79, "cohesive_energy_eV_per_atom": 4.34, "band_gap_eV": 0.59, "gap_is_direct": false, "least_direct_gap_eV": 1.69, "density_g_per_cm3": 5.48, "volume_Å3_per_atom": 31.09, "magnetic_order": "none", "formation_energy_with_spin_orbit_eV_per_atom": -1.288, "band_gap_with_spin_orbit_eV": 0.52, "least_direct_gap_with_spin_orbit_eV": 1.63, "dimensions_of_bonding": 3, "is_polar": true, "nearest_neighbours_Å": {"Y–Se": 2.84, "Y–Te": 3.12, "In–Te": 3.25}, "neighbours": {"Y": "3 Se at 2.84 Å and 3 Te at 3.12 Å [YSe₃Te₃ octahedron, angles 86 to 97°]", "In": "3 Te at 3.25 Å and 3 Se at 3.49 Å", "Te": "3 Y at 3.12 Å and 3 In at 3.25 Å", "Se": "3 Y at 2.84 Å and 3 In at 3.49 Å"}, "shortest_distances_of_other_pairs_Å": {"Y–In": 3.93}, "lowest_mixture_of_other_formulas": [{"formula": "Y2Se3", "space_group": "Fddd", "share_of_atoms": 0.417, "formation_energy_eV_per_atom": -2.192, "structure_is_from": "the Materials Project"}, {"formula": "In4Te3", "space_group": "Pnnm", "share_of_atoms": 0.292, "formation_energy_eV_per_atom": -0.377, "structure_is_from": "the Materials Project"}, {"formula": "Y2Te3", "space_group": "Fddd", "share_of_atoms": 0.208, "formation_energy_eV_per_atom": -1.685, "structure_is_from": "the Materials Project"}, {"formula": "In", "share_of_atoms": 0.083}], "energy_above_that_mixture_meV_per_atom": 79}, "notes_on_the_results": {"notes": ["With a gap as narrow as this crystal's, r²SCAN+rVV10 can put the wrong valley lowest, as it does in Ge.", "Through its 3 Te and 3 Se, Y shares a face with 1 In, edges with 6 Y and 3 In, and corners with 9 In. Through its 3 Te and 3 Se, In shares a face with 1 Y, edges with 3 Y and 6 In, and corners with 9 Y.", "No moments survive from a start with parallel spins.", "The band gap is indirect, from the zone-boundary point k = (0, 0, 1.5) to the zone-boundary point k = (0, 0.5, 1). The least direct gap lies at the zone-boundary point k = (0, 0, 1.5). Here k is in the reciprocal axes of the conventional cell."]}, "run_times": {"relaxation_and_ground_state": ["The learned potential PET-MAD, first guess at the structure, which DFT may not use (4 atoms): 15 s on 4 vCPUs (AMD EPYC).", "r²SCAN+rVV10 single point, 2 runs (4 atoms): 6 s (108 k-points) and 7 s (81 k-points, spin-polarised) on 4 vCPUs (AMD EPYC).", "r²SCAN+rVV10 relaxation, 2 runs (4 atoms): 15 s (81 k-points, 8 steps) and 18 s (392 k-points, 5 steps) on 4 vCPUs (AMD EPYC).", "r²SCAN+rVV10 single point with band energies, 2 runs (4 atoms, 242 k-points): 11 s (bands at 33 k-points) and 18 s (bands at 150 k-points) on 4 vCPUs (AMD EPYC).", "r²SCAN+rVV10+SOC single point with band energies (4 atoms, 108 k-points, bands at 9 k-points): 14 s on 4 vCPUs (AMD EPYC).", "Together these used 6.9 vCPU-minutes."]}}